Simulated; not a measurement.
{"formula": "Pb2(BO3)Br", "space_group": "P321", "property": "point defect", "of": {"defect": "interstitial H"}, "method": {"name": "r²SCAN supercell at one k-point, searched from several starting structures in PBEsol, corrected for its size, and set against HSE06's band edges", "program": "VASP 6.6.1, with our DFT code for the band edges and the permittivity, and pydefect 0.10.1 for the correction", "known_error": "Hydrogen's levels were 0.07 eV from measured ones on average in eight semiconductors, though in wide gaps it came out deep where a shallow state is also seen; formation energies were 0.5 eV off for Schottky and Frenkel pairs, nearly all in halides, and a like calculation of neutral oxygen vacancies was 0.8 eV off."}, "notes": ["Charges from +1 to −1 were calculated, in a supercell of 56 atoms whose images lie 10.0 Å apart. There, at one mean-value k-point, away from Γ, VASP relaxed ten defect structures with PBEsol, and then, with r²SCAN, the best at each charge that the defect held. A relaxation stops, often at its first step in the second functional, once it is predicted to gain under 4 meV more in the first or 8 meV in the second, and that gain is counted. One that runs out of steps may have up to 50 meV left. The size correction (after Kumagai and Oba) uses a static permittivity of 10.9 to 14.5 by axis.", "Only its likeliest places were calculated, so a lower one may have been missed. Only the nearest neighbours are listed, so longer bonds may be left out. In such a compound of Pb, HSE06's gap may be too wide as well as too narrow, and the levels' depths err with it. The edges' error also passes into the formation energies of charged states, and of those with a shallow or localised carrier.", "The remaining notes are on the crystal's structure and ground state.", "The gap in r²SCAN is typically 20 to 30% too narrow, by our tests.", "With spin–orbit coupling a gap in r²SCAN is usually too narrow, so it needn't be nearer the real one than the gap without."], "structure": {"cell": {"a": 4.99, "c": 6.79}, "sites": [["Pb", "2d", "1/3", "2/3", 0.21], ["B", "1a", 0, 0, 0], ["O", "3e", 0.7238, 0, 0], ["Br", "1b", 0, 0, 0.5]], "relaxed_in": "r²SCAN", "starting_structure": "a calculated one from the Open Quantum Materials Database"}, "values": {"host_band_gap_eV": 4.29, "stable_charges": [1, -1], "transition_levels": [{"charges": "+1/-1", "above_valence_band_eV": 2.71, "below_conduction_band_eV": 1.57}], "formation_energy_with_fermi_level_at_valence_band_top_eV": {"+1": -0.96, "0": 2.22, "-1": 4.47}, "formation_energy_with_fermi_level_in_mid_gap_eV": 1.19, "growth_for_these_energies": {"favours_the_defect": "most", "chemical_potentials_from_elements_at_0_K_eV": {"H": -0.71}, "in_equilibrium_with": ["H₂ gas at 1000 K and 1 bar"]}, "capture_of_a_carrier": {"charge_before": -1, "captures": "hole", "zero_phonon_line_eV": 2.25, "relaxation_energy_eV": 1.78, "mean_phonon_energy_meV": null, "huang_rhys_factor": null, "classical_barrier_to_nonradiative_capture_eV": null, "emission_peak_if_radiative_eV": null, "emission_width_at_300_K_eV": null}}, "ground_state": {"method": "r²SCAN", "program": "our DFT code", "energy_above_hull_meV_per_atom": 0, "magnetic_order": "none"}, "notes_on_the_results": {"notes": ["Aligned by the mean electrostatic potential, HSE06's valence-band top lies 0.37 eV below r²SCAN's, and its conduction-band bottom 0.21 eV above r²SCAN's, whose gap is 3.70 eV with the supercell's settings. These values leave out spin–orbit coupling, which narrows the ground state's gap by 0.37 eV. Unless it is said below, a deep level stays put while those edges move, so its depth changes by that edge's shift.", "The level (+1/−1) takes more than one electron at once (negative U), and there the charge 0 lies 0.46 eV higher.", "At a charge of +1, it has 1 O at 0.99 Å. At a charge of −1, it has 1 Pb at 2.05 Å.", "At a charge of −1 the defect can capture a hole from the valence-band top, which frees 2.25 eV. The atoms then rearrange, by 22.9 amu^½ Å in mass-weighted distance, and give 1.78 eV to phonons, so the emission peaks at 0.47 eV. Of that relaxation, 0.25 eV is the correction for the cell's size, mostly for the ions' polarisation beyond it. The motion and its forces are only those within the cell. An atom moves by 1.5 Å or more, so that distance is too long if a like site lies nearer. By the forces that set off that motion, the phonons' mean energy is 18 meV, and so the Huang–Rhys factor is 96. That makes the band 0.43 eV wide at half its height in the cold, and 0.73 eV at 300 K. The two states' parabolas cross 0.03 eV up, which is the classical barrier to capture without light. Any error in HSE06's gap passes into these energies. This capture is at the level (0/−1), 2.25 eV above the valence-band top and 2.03 eV below the conduction-band bottom. That isn't among the levels above, since the state at a charge of 0 misses being stable by 0.46 eV where it comes nearest. In that state, with one unpaired electron and 66% of the atoms' spin on one Pb, it has 1 O at 0.98 Å, and one Pb atom has moved 1.2 Å away from it. One pair of parabolas doesn't describe so long a move, so the phonons' energy, the Huang–Rhys factor and the barrier can't be trusted. By these energies so much of what the capture frees goes to phonons that it would hardly give light, so its peak and width are only for information. The hole is taken from its band's edge, though by this method it first traps itself in this crystal, by 0.38 eV, which would lower the zero-phonon line by as much. In our tests in GaN, this method's emission peaks were 0.15 to 0.9 eV too low.", "H₂ is taken as no richer than at 1000 K and 1 bar, and all else is at 0 K. Steam and hydrogen's other gaseous compounds are counted only as solids at 0 K, so in a crystal that hydrogen reduces easily the true formation energy is higher. With the Fermi level less than 0.96 eV above the valence-band top its energy is below zero, so it would form until it had pushed the Fermi level back."]}, "run_times": {"this_property": ["Our DFT code, r²SCAN single point, 2 runs (7 atoms): 6 s (100 k-points) and 17 s (288 k-points) on 4 vCPUs.", "Our DFT code, HSE06 single point with band energies (7 atoms, 36 k-points, bands at 1 k-point): 14 s on 16 vCPUs (AMD EPYC).", "Our DFT code, r²SCAN single point with band energies (7 atoms, 144 k-points, bands at 4 k-points): 11 s on 4 vCPUs (Intel Xeon).", "Our DFT code, r²SCAN DFPT Γ-point phonons, permittivity and Born charges with their ground state (7 atoms, 100 k-points, further k-points of its own for the field's response): 33 s on 16 vCPUs (Intel Xeon).", "pydefect, finite-size charge corrections, 11 runs: 2 to 5 s each on 4 vCPUs (AMD EPYC), summing to 34 s.", "Its runs, timed or not, include those on the perfect crystal, and any on an element, but not those behind its hull of competing phases."]}}